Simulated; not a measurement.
{"formula": "Rh9Ir2Pd", "space_group": "P4/mmm", "property": "plasma frequency and Fermi velocity", "method": {"name": "r²SCAN", "program": "The DFT code and BoltzTraP2 26.3.1", "known_error": "In our tests on 28 metals, its plasma frequencies missed the measured ones by 13% in the median and were mostly too high, most of all in the magnets Fe and FeSn, at 1.7 and 2.6 times the measured."}, "notes": ["BoltzTraP2 interpolated the bands from 5325 irreducible k-points. The sums over the Fermi surface are at 300 K, without spin–orbit coupling. The plasma frequency is Drude's, unscreened. All electrons are taken to have one mean free path λ, which isn't calculated. Correlations that make electrons heavier are left out."], "values": {"plasma_frequency_eV": 7.08, "rms_fermi_velocity_1e5_m_per_s": 4.76, "resistivity_times_mean_free_path_1e-16_ohm_m2": 5.03, "lowest_plasma_frequency_eV": 5.93, "highest_plasma_frequency_eV": 7.59, "resistivity_times_mean_free_path_along_best_axis_1e-16_ohm_m2": 4.46, "resistivity_times_mean_free_path_along_worst_axis_1e-16_ohm_m2": 6.76}, "structure": {"cell": {"a": 3.813, "c": 11.462}, "sites": [["Rh", "1a", 0, 0, 0], ["Rh", "2e", 0, 0.5, 0.5], ["Rh", "2g", 0, 0, 0.3352], ["Rh", "4i", 0, 0.5, 0.1702], ["Ir", "2h", 0.5, 0.5, 0.3311], ["Pd", "1c", 0.5, 0.5, 0]], "relaxed_in": "r²SCAN", "starting_structure": "a calculated one from the Alexandria database"}, "ground_state": {"method": "r²SCAN", "program": "dft", "energy_above_hull_meV_per_atom": 26, "magnetic_order": "none"}, "notes_on_the_results": {"notes": ["The plasma frequency is 7.59 eV in the ab plane and 5.93 along c, with a root mean square of 7.08. On their own k-mesh, these sums have 1.17 states per eV and atom at the Fermi level.", "The resistivity times λ is 4.46 × 10⁻¹⁶ Ω m² in the ab plane and 6.76 along c, with a harmonic mean of 5.03."]}, "run_times": {"this_property": ["r²SCAN single point with band energies (12 atoms, 256 k-points, bands at 56 k-points): 30 s on 4 vCPUs (Intel Xeon).", "r²SCAN single point with band energies, 20 runs (12 atoms, 256 k-points): from 9 s (bands at 315 k-points) to 34 s (bands at 320 k-points) on 16 vCPUs, summing to 6.4 min.", "BoltzTraP2, band interpolation and Boltzmann transport, 5 runs (12 atoms): from 5 s (17 bands, 56 irreducible k-points) to 34 s (18 bands, 1,944 irreducible k-points) on 4 vCPUs (AMD EPYC), summing to 65 s.", "BoltzTraP2, band interpolation and Boltzmann transport (12 atoms, 18 bands, 5,325 irreducible k-points): 2.4 min on 32 vCPUs (Intel Xeon).", "Together these used 3.1 vCPU-hours."]}}